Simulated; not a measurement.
{"material": "SnSe on MoSeS", "family": "stacked monolayers of unlike semiconductors", "design": {"first": "MoSeS", "second": "SnSe"}, "what": "The band offsets of one monolayer on another. The barrier for an electron is the second sheet's conduction edge less the first's, and for a hole the first's valence edge less the second's. Where a sheet's two faces are of different elements, the one named last faces the other sheet. A polar sheet's free structure may be given either way up. No sheet's stability was tested. Structures are Cartesian, in Å.", "method": "Each free sheet is relaxed in r²SCAN+rVV10 within its structure type, after a rough relaxation in PBEsol. Its band edges against the vacuum are HSE06's, with r²SCAN's shift by spin–orbit coupling. A slightly strained common cell, relaxed in r²SCAN+rVV10, adds the dipole that joining makes. It stands for a twisted or incommensurate stack, on which the spacing and binding depend. The sheets' mixing of states and screening of each other are left out, as are excitons, and an alloy is one ordered cell. All is in VASP, without spin polarisation.", "check_against_measurements": {"summary": "No barrier for electrons was scored against a measurement in this family. Five between dichalcogenides of Mo, W or Pt were missed by 0.07 eV on average (Baranowski 2017, Li 2021, Catanzaro 2023, Zhao 2024, Zhang 2025). The one that was found for another sheet, from MoS₂ into BN, is converted from two measurements for holes that disagree (Xing 2020, Huberich 2026), and the calculation is 1.3 eV under their mean. The barrier for holes failed its check, mostly through doubtful measurements that it missed by up to 2.8 eV, as from WSe₂ into SnS₂ (Zribi 2019). It was 0.4 to 0.5 eV too small into BN from three dichalcogenides (Ulstrup 2019, Sushko 2020, Magorrian 2022), and 0.4 too large from MoSe₂ into PbI₂ (Xiao 2020). From WS₂ into GaS it is 0.97 eV, against 0.58 for stoichiometric GaS and 0.92 for a sulphur-poor film (Lu 2021). The least change below is a guess from those misses. No binding energy was checked.", "properties": {"barrier for electrons": {"bar": "unchecked", "least_change_taken_as_resolved": "0.6 eV"}}, "failed": {"barrier for holes": "an error in a change of 1.12 eV, against a bar of 0.35 and 1.07 for predicting no change, mostly through three doubtful measurements among nine"}}, "first": {"name": "MoSeS", "formula": "MoSeS", "structure_type": "trigonal prisms, like MoS₂", "edges_against_the_facing_vacuum_eV": {"r2SCAN": {"valence": -6.197, "conduction": -4.538}, "HSE06": {"valence": -6.444, "conduction": -4.41}, "HSE06_with_spin_orbit_shift": {"valence": -6.354, "conduction": -4.416}}, "edges_in_this_cell's_zone": ["K", "K"], "gap_eV": 1.938, "least_direct_gap_eV": 1.938, "vacuum_rise_from_far_to_facing_side_eV": 0.748, "before_relaxing": {"symbols": ["S", "Mo", "Se"], "cell": [[3.1571, 0.0, 0.0], [-1.57855, 2.734129, 0.0], [0.0, 0.0, 17.374148]], "positions": [[-0.0, 1.822753, 7.0], [0.0, 0.0, 8.576602], [-0.0, 1.822753, 10.374148]]}, "relaxed": {"symbols": ["S", "Mo", "Se"], "cell": [[3.239897, 0.0, 0.0], [-1.619949, 2.805833, 0.0], [0.0, 0.0, 17.215508]], "positions": [[-0.0, 1.870555, 7.0], [-0.0, 0.0, 8.522285], [-0.0, 1.870555, 10.215508]]}}, "second": {"name": "SnSe", "formula": "SnSe", "structure_type": "puckered, like black phosphorus", "edges_against_the_facing_vacuum_eV": {"r2SCAN": {"valence": -4.606, "conduction": -3.235}, "HSE06": {"valence": -4.74, "conduction": -3.15}, "HSE06_with_spin_orbit_shift": {"valence": -4.735, "conduction": -3.224}}, "edges_in_this_cell's_zone": ["0.56 Å⁻¹ from Γ", "0.63 Å⁻¹ from Γ"], "gap_eV": 1.51, "least_direct_gap_eV": 1.711, "vacuum_rise_from_far_to_facing_side_eV": -0.0, "before_relaxing": {"symbols": ["Sn", "Se", "Sn", "Se"], "cell": [[4.2735, 0.0, 0.0], [0.0, 4.7138, 0.0], [0.0, 0.0, 16.7454]], "positions": [[0.0, 0.188552, 9.7454], [2.13675, 2.168348, 9.7454], [2.13675, 2.545452, 7.0], [0.0, -0.188552, 7.0]]}, "relaxed": {"symbols": ["Sn", "Se", "Sn", "Se"], "cell": [[4.174051, 0.0, 0.0], [0.0, 4.486078, 0.0], [0.0, 0.0, 16.911539]], "positions": [[0.0, 0.180593, 9.911539], [2.087026, 2.062446, 9.670984], [2.087026, 2.423632, 7.0], [0.0, 4.305485, 7.240555]]}}, "alignment": "type II, with electrons in MoSeS and holes in SnSe, 0.54 eV apart", "barriers_from_first_into_second_eV": {"electron": 0.969, "hole": -1.397}, "stack": {"principal_strains": [[0.0126, 0.0024], [-0.0024, -0.0121]], "spacing_A": 3.27, "rigid_binding_meV_per_A2": 21.02, "rise_of_second_sheet_by_the_dipole_eV": -0.222, "before_relaxing": {"symbols": ["S", "Mo", "Se", "S", "Mo", "Se", "S", "Mo", "Se", "S", "Mo", "Se", "S", "Mo", "Se", "S", "Mo", "Se", "S", "Mo", "Se", "S", "Mo", "Se", "S", "Mo", "Se", "S", "Mo", "Se", "S", "Mo", "Se", "S", "Mo", "Se", "S", "Mo", "Se", "S", "Mo", "Se", "S", "Mo", "Se", "S", "Mo", "Se", "S", "Mo", "Se", "S", "Mo", "Se", "Sn", "Se", "Sn", "Se", "Sn", "Se", "Sn", "Se", "Sn", "Se", "Sn", "Se", "Sn", "Se", "Sn", "Se", "Sn", "Se", "Sn", "Se", "Sn", "Se", "Sn", "Se", "Sn", "Se", "Sn", "Se", "Sn", "Se", "Sn", "Se", "Sn", "Se", "Sn", "Se"], "cell": [[9.808024, 0.0, 0.0], [3.106223, 16.933769, 0.0], [0.0, 0.0, 24.006047]], "positions": [[8.128043, 4.703825, 10.215508], [9.753651, 5.64459, 8.693223], [8.128043, 4.703825, 7.0], [6.520558, 1.88153, 10.215508], [8.146167, 2.822295, 8.693223], [6.520558, 1.88153, 7.0], [8.019297, 15.993004, 10.215508], [6.538682, 0.0, 8.693223], [8.019297, 15.993004, 7.0], [9.681154, 13.170709, 10.215508], [11.306762, 14.111474, 8.693223], [9.681154, 13.170709, 7.0], [8.07367, 10.348415, 10.215508], [9.699278, 11.289179, 8.693223], [8.07367, 10.348415, 7.0], [6.466186, 7.52612, 10.215508], [8.091794, 8.466884, 8.693223], [6.466186, 7.52612, 7.0], [4.858701, 4.703825, 10.215508], [6.48431, 5.64459, 8.693223], [4.858701, 4.703825, 7.0], [3.251217, 1.88153, 10.215508], [4.876825, 2.822295, 8.693223], [3.251217, 1.88153, 7.0], [4.749956, 15.993004, 10.215508], [3.269341, 0.0, 8.693223], [4.749956, 15.993004, 7.0], [6.411813, 13.170709, 10.215508], [8.037421, 14.111474, 8.693223], [6.411813, 13.170709, 7.0], [4.804329, 10.348415, 10.215508], [6.429937, 11.289179, 8.693223], [4.804329, 10.348415, 7.0], [3.196844, 7.52612, 10.215508], [4.822453, 8.466884, 8.693223], [3.196844, 7.52612, 7.0], [1.58936, 4.703825, 10.215508], [3.214968, 5.64459, 8.693223], [1.58936, 4.703825, 7.0], [9.7899, 1.88153, 10.215508], [1.607484, 2.822295, 8.693223], [9.7899, 1.88153, 7.0], [11.288638, 15.993004, 10.215508], [0.0, 0.0, 8.693223], [11.288638, 15.993004, 7.0], [3.142472, 13.170709, 10.215508], [4.76808, 14.111474, 8.693223], [3.142472, 13.170709, 7.0], [11.343011, 10.348415, 10.215508], [3.160596, 11.289179, 8.693223], [11.343011, 10.348415, 7.0], [9.735527, 7.52612, 10.215508], [1.553111, 8.466884, 8.693223], [9.735527, 7.52612, 7.0], [7.591797, 15.146495, 14.094508], [8.385587, 12.475687, 14.335063], [8.708764, 12.3242, 17.006047], [11.282606, 13.416452, 16.765492], [11.605783, 13.264965, 14.094508], [2.591549, 10.594157, 14.335063], [2.914726, 10.44267, 17.006047], [5.488568, 11.534923, 16.765492], [5.811745, 11.383436, 14.094508], [6.605535, 8.712627, 14.335063], [6.928711, 8.56114, 17.006047], [9.502554, 9.653393, 16.765492], [9.825731, 9.501906, 14.094508], [10.619521, 6.831097, 14.335063], [10.942697, 6.679611, 17.006047], [3.708516, 7.771863, 16.765492], [4.031693, 7.620376, 14.094508], [4.825483, 4.949568, 14.335063], [5.148659, 4.798081, 17.006047], [7.722502, 5.890333, 16.765492], [8.045678, 5.738846, 14.094508], [8.839468, 3.068038, 14.335063], [9.162645, 2.916551, 17.006047], [1.928464, 4.008803, 16.765492], [2.25164, 3.857316, 14.094508], [3.04543, 1.186508, 14.335063], [3.368607, 1.035021, 17.006047], [5.94245, 2.127273, 16.765492], [6.265626, 1.975786, 14.094508], [10.165639, 16.238747, 14.335063], [10.488816, 16.08726, 17.006047], [9.956435, 0.245743, 16.765492], [3.577811, 17.028025, 14.094508], [4.371601, 14.357217, 14.335063], [4.694778, 14.20573, 17.006047], [7.26862, 15.297982, 16.765492]]}, "relaxed": {"symbols": ["S", "Mo", "Se", "S", "Mo", "Se", "S", "Mo", "Se", "S", "Mo", "Se", "S", "Mo", "Se", "S", "Mo", "Se", "S", "Mo", "Se", "S", "Mo", "Se", "S", "Mo", "Se", "S", "Mo", "Se", "S", "Mo", "Se", "S", "Mo", "Se", "S", "Mo", "Se", "S", "Mo", "Se", "S", "Mo", "Se", "S", "Mo", "Se", "S", "Mo", "Se", "S", "Mo", "Se", "Sn", "Se", "Sn", "Se", "Sn", "Se", "Sn", "Se", "Sn", "Se", "Sn", "Se", "Sn", "Se", "Sn", "Se", "Sn", "Se", "Sn", "Se", "Sn", "Se", "Sn", "Se", "Sn", "Se", "Sn", "Se", "Sn", "Se", "Sn", "Se", "Sn", "Se", "Sn", "Se"], "cell": [[9.808024, 0.0, 0.0], [3.106223, 16.933769, 0.0], [0.0, 0.0, 23.428323]], "positions": [[8.12698, 4.699839, 10.202387], [9.752505, 5.647981, 8.689781], [8.127597, 4.705492, 7.002955], [6.528527, 1.880643, 10.192228], [8.155912, 2.819715, 8.683947], [6.525126, 1.878377, 7.0], [8.027306, 16.002994, 10.208537], [9.656428, 16.930851, 8.687884], [8.019086, 15.990351, 7.012609], [9.685673, 13.177079, 10.22546], [11.312813, 14.109948, 8.701061], [9.679389, 13.171996, 7.019457], [8.069071, 10.349443, 10.231828], [9.696359, 11.292146, 8.709116], [8.068395, 10.352994, 7.023656], [6.459208, 7.516317, 10.218386], [8.086802, 8.46934, 8.706098], [6.463781, 7.528685, 7.013232], [4.856941, 4.700429, 10.201718], [6.485705, 5.64145, 8.691023], [4.857003, 4.70467, 7.002007], [3.255453, 1.892094, 10.207761], [4.883412, 2.820951, 8.685726], [3.249914, 1.881877, 7.007033], [4.75332, 16.000182, 10.221246], [3.275508, 0.003786, 8.69889], [4.755629, 15.98991, 7.016259], [6.412424, 13.174324, 10.233143], [8.041023, 14.112765, 8.706651], [6.411533, 13.170671, 7.024617], [4.799218, 10.341455, 10.224584], [6.429288, 11.289717, 8.711293], [4.804368, 10.350241, 7.019408], [3.187782, 7.522412, 10.202528], [4.821133, 8.463363, 8.698383], [3.193104, 7.529944, 7.006474], [1.584521, 4.709191, 10.203634], [3.214331, 5.643892, 8.688024], [1.585631, 4.7063, 7.004095], [9.794434, 1.881022, 10.212093], [1.610772, 2.82561, 8.692553], [9.796187, 1.879068, 7.004871], [11.29898, 15.993993, 10.213724], [3.115287, 16.933535, 8.694682], [11.296298, 15.988431, 7.007873], [3.141765, 13.16812, 10.220199], [4.774003, 14.111471, 8.708778], [3.14661, 13.169132, 7.019767], [11.336067, 10.346356, 10.215386], [3.161942, 11.285159, 8.704124], [11.336258, 10.354171, 7.016601], [9.727275, 7.52809, 10.214148], [11.356462, 8.466901, 8.694406], [9.725039, 7.533804, 7.010885], [7.561205, 15.146325, 13.489129], [8.406706, 12.450096, 13.718476], [8.698419, 12.331396, 16.404982], [11.287651, 13.409472, 16.162904], [11.588125, 13.275298, 13.46946], [2.615184, 10.585484, 13.719235], [2.902239, 10.456463, 16.410164], [5.496481, 11.529102, 16.167896], [5.801207, 11.400541, 13.47339], [6.635805, 8.717278, 13.725254], [6.921267, 8.573069, 16.410957], [9.519426, 9.638058, 16.155618], [9.817725, 9.509119, 13.463989], [10.655799, 6.807419, 13.712627], [10.931317, 6.688497, 16.404886], [3.717808, 7.768349, 16.191902], [4.031986, 7.640381, 13.505074], [4.846789, 4.942012, 13.746188], [5.136646, 4.809784, 16.428323], [7.733393, 5.884503, 16.172726], [8.03154, 5.762646, 13.478302], [8.843857, 3.069718, 13.705625], [9.144146, 2.926108, 16.39845], [1.937602, 3.993815, 16.176459], [2.248284, 3.852239, 13.493758], [3.061966, 1.144748, 13.734516], [3.354625, 1.037703, 16.421294], [5.948189, 2.118622, 16.21276], [6.229393, 1.997057, 13.516202], [10.157058, 16.233377, 13.716154], [10.469049, 16.096981, 16.404616], [0.147485, 0.239748, 16.156587], [0.45576, 0.097683, 13.465604], [4.378987, 14.342832, 13.715543], [4.67946, 14.212358, 16.407269], [7.27671, 15.279524, 16.18538]]}}, "run_times": ["r²SCAN+rVV10 relaxation of a free sheet in VASP, on 10×10 k-points (3 atoms): 259 s on 16 vCPUs (AMD EPYC).", "r²SCAN and HSE06 bands of a free sheet in VASP, on 18×18 k-points (3 atoms): 279 s on 16 vCPUs (Intel Xeon).", "r²SCAN bands of a free sheet with spin–orbit coupling in VASP, on 36×36 k-points (3 atoms): 435 s on 16 vCPUs (Intel Xeon).", "r²SCAN+rVV10 relaxation of a free sheet in VASP, on 8×8 k-points (4 atoms): 1,652 s on 16 vCPUs (AMD EPYC).", "r²SCAN and HSE06 bands of a free sheet in VASP, on 12×10 k-points (4 atoms): 305 s on 16 vCPUs (AMD EPYC).", "r²SCAN bands of a free sheet with spin–orbit coupling in VASP, on 36×30 k-points (4 atoms): 1,364 s on 16 vCPUs (AMD EPYC).", "r²SCAN+rVV10 search for the stack's spacing in VASP, on 3×2 k-points (90 atoms): 5,489 s on 60 vCPUs (AMD EPYC).", "r²SCAN+rVV10 relaxation of the stack in VASP, on 3×2 k-points, 2 runs (90 atoms): 3,005 to 4,122 s each on 60 vCPUs (AMD EPYC, Intel Xeon).", "r²SCAN+rVV10 energy and dipole of the stack in VASP, on 3×2 k-points (90 atoms): 1,795 s on 60 vCPUs (AMD EPYC).", "r²SCAN+rVV10 energy and dipole of the stack's lower sheet in VASP, on 3×2 k-points (54 atoms): 1,752 s on 60 vCPUs (Intel Xeon).", "r²SCAN+rVV10 energy and dipole of the stack's upper sheet in VASP, on 3×2 k-points (36 atoms): 1,002 s on 60 vCPUs (Intel Xeon)."]}